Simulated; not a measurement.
{"formula": "K3HSe", "space_group": "Pm-3m", "property": "relaxed structure and formation energy", "method": {"name": "r²SCAN+rVV10", "program": "dft"}, "notes": ["A learned potential took the relaxation's first steps, and DFT finished it. No distortion of lower symmetry was looked for, except any that an order of spins or orbitals brings, so the crystal may be unstable against one.", "The hull is built from a list of measured and predicted phases of these elements, in the same method. Most of those were relaxed by a learned potential and then loosely by DFT, which in a few left the potential's cell as it was.", "The formation energy leaves out zero-point energy, which matters with so much hydrogen.", "The formation energy is relative to bcc K, H₂ molecules and trigonal Se.", "Our list of phases has no other structure of this formula, so none was compared.", "The gap in r²SCAN+rVV10 is typically 20 to 30% too narrow, by our tests."], "values": {"formation_energy_eV_per_atom": -0.882, "energy_above_hull_meV_per_atom": 17, "cohesive_energy_eV_per_atom": 2.44, "band_gap_eV": 3.58, "gap_is_direct": true, "least_direct_gap_eV": 3.58, "density_g_per_cm3": 2.48, "volume_Å3_per_atom": 26.46, "magnetic_order": "none", "dimensions_of_bonding": 3, "is_polar": false, "nearest_neighbours_Å": {"K–H": 2.55, "K–Se": 3.6}, "neighbours": {"K": "2 H at 2.55 Å (180° apart), 8 K at 3.60 Å and 4 Se at 3.60 Å [KH₂Se₄ octahedron]", "H": "6 K at 2.55 Å", "Se": "12 K at 3.60 Å"}, "lowest_mixture_of_other_formulas": [{"formula": "K2Se", "space_group": "Fm-3m", "share_of_atoms": 0.6, "formation_energy_eV_per_atom": -1.292, "structure_is_from": "the Materials Project"}, {"formula": "KH", "space_group": "Fm-3m", "share_of_atoms": 0.4, "formation_energy_eV_per_atom": -0.309, "structure_is_from": "the Materials Project"}], "energy_above_that_mixture_meV_per_atom": 17}, "structure": {"cell": {"a": 5.095}, "sites": [["K", "3c", 0, 0.5, 0.5], ["H", "1b", 0.5, 0.5, 0.5], ["Se", "1a", 0, 0, 0]], "relaxed_in": "r²SCAN+rVV10", "before_relaxation": {"source": "a calculated one from the Alexandria database", "space_group": "Pm-3m", "cell": {"a": 5.178}, "sites": [["K", "3c", 0, 0.5, 0.5], ["H", "1b", 0.5, 0.5, 0.5], ["Se", "1a", 0, 0, 0]]}}, "notes_on_the_results": {"notes": ["No moments survive from a start with parallel spins.", "The band gap is direct, at Γ."], "on_the_method": {"known_error": "On compounds with a large volume per atom in our tests, it missed measured formation enthalpies by 0.06 eV per atom and volumes by 1.7% on average. Its competing phases and elements may have used any of our builds. Put on one zero, their energies agreed within 0.13 meV per atom in nine of ten, but about one magnetic run in fifty ended in another state."}}, "run_times": {"relaxation_and_ground_state": ["The learned potential PET-MAD, first guess at the structure, which DFT may not use (5 atoms): 10 s on 4 vCPUs (Intel Xeon).", "r²SCAN+rVV10 single point, 2 runs (5 atoms): 6 s (250 k-points) and 9 s (5×5×5 k-mesh, spin-polarised) on 4 vCPUs (Intel Xeon).", "r²SCAN+rVV10 relaxation (5 atoms, 5×5×5 k-mesh, 4 steps): 9 s on 4 vCPUs (Intel Xeon).", "r²SCAN+rVV10 single point with band energies, 2 runs (5 atoms, 5×5×5 k-mesh): 4 s (bands at 36 k-points) and 7 s (bands at 2 k-points) on 4 vCPUs (Intel Xeon).", "Together these used 3.0 vCPU-minutes."]}}